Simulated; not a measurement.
{"formula": "Ba2AuBi2", "space_group": "C2/m", "property": "orbital make-up of the electronic states", "method": {"name": "r²SCAN+rVV10, with Löwdin's projections of the states", "program": "our DFT code", "known_error": "In our tests on 61 crystals, our DFT code and VASP agreed within 0.05 eV on a centre and 1 point on a share nine times in ten, but another choice of orbitals often changes a share by 10 to 60% of itself, and typically moves a centre by 0.1 eV, or by 0.3 for an early metal's d and 0.7 for a metal's p."}, "notes": ["Our DFT code projects the states on free atoms' orbitals, made orthogonal by Löwdin's method, and our own script averages over energy, so counts and shares are approximate.", "A shell's centre is the mean energy of the middle 80% of its filled states, over all its element's atoms, and its marks are the means around their 10% and 90% points. Its count includes its share of the bonds, so a formally empty shell has one too.", "Energies are from the Fermi level, and states are counted down to −12 eV, or −17 for Ba 5p, Bi 6s and Bi 6p. A shell may have gaps between its marks, so its centre is a mean and needn't be a level. Weight in a distant band can pull a mark far out, and the centre too.", "Densities of states are of both spins, and are converged to about 5%, except beside narrow peaks and in dips. Those at the Fermi level are averaged over about 0.1 eV, so beside a steep edge they take in its tail.", "The rest of the states lies in shells that aren't named, such as most elements' outer s, or in no orbital, as between the atoms. Most metals' empty p shells aren't projected on, so their neighbours' counts and shares take in part of that weight.", "The empty d shell of Ba is projected on for the shares, and not for the counts.", "The d shell of Ba is wide enough to take in part of the neighbours' states, so its weight at the Fermi level can be too high.", "These states are calculated without spin–orbit coupling, which would split Au 5d, Ba 5p and Bi 6p."], "structure": {"cell": {"a": 12.693, "b": 4.84, "c": 12.647, "beta": 112.06}, "sites": [["Ba", "4i", 0.0715, 0, 0.3968], ["Ba", "4i", 0.3119, 0, 0.8508], ["Au", "4i", 0.422, 0, 0.1901], ["Bi", "4i", 0.0642, 0, 0.92], ["Bi", "4i", 0.3348, 0, 0.3645]], "relaxed_in": "r²SCAN+rVV10", "starting_structure": "a calculated one from the Alexandria database"}, "values": {"filled_shells": {"Ba 5p": {"electrons_per_atom": 6.0, "centre_eV": -14.11, "lower_mark_eV": -14.4, "upper_mark_eV": -13.8}, "Au 5d": {"electrons_per_atom": 9.8, "centre_eV": -4.74, "lower_mark_eV": -5.3, "upper_mark_eV": -3.9}, "Bi 6s": {"electrons_per_atom": 1.8, "centre_eV": -10.77, "lower_mark_eV": -12.3, "upper_mark_eV": -8.2}, "Bi 6p": {"electrons_per_atom": 4.4, "centre_eV": -2.1, "lower_mark_eV": -5.2, "upper_mark_eV": -0.7}}, "states_at_the_fermi_level_per_eV_per_atom": 0.074, "mean_states_per_eV_per_atom_in_ranges_from_the_fermi_level": {"−1.5 to 0 eV": 0.52, "−0.3 to 0 eV": 0.075, "0 to 0.3 eV": 0.12, "0 to 1.5 eV": 0.5}, "shares_at_the_fermi_level_percent": {"Bi 6p": 50, "Ba 5d": 23, "Bi 6s": 5, "Au 5d": 5, "the rest": 16}, "states_at_the_fermi_level_per_eV_per_atom_of_its_element": {"Ba 5d": 0.043, "Au 5d": 0.02, "Bi 6s": 0.01, "Bi 6p": 0.092}}, "ground_state": {"method": "r²SCAN+rVV10", "program": "our DFT code", "energy_above_hull_meV_per_atom": 60, "magnetic_order": "none"}, "notes_on_the_results": {"notes": ["Within 1.5 eV of the Fermi level the density of states, per eV and atom and averaged over about 0.1 eV, is highest (0.94) at −0.75 eV. It stays above half of that from −0.93 to −0.53 eV. Within 1.5 eV of the Fermi level it is lowest (0.072) at +0.05 eV."]}, "run_times": {"this_property": ["Our DFT code, r²SCAN+rVV10 single point with density of states, 2 runs (10 atoms, 8×8×8 k-mesh, 15×15×15 k-mesh for the density of states): 2.8 min each on 16 vCPUs (AMD EPYC).", "Of these, the runs added for the analysis of the shells (methods run: r²SCAN+rVV10) used 44 vCPU-minutes.", "Of these, the runs added for the analysis of the Fermi level (methods run: r²SCAN+rVV10) used 45 vCPU-minutes.", "A calculation may also rest on runs that weren't added for it."]}}